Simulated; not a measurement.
{"series": "Binding of L, with a charge of −2, to give Sc(III) with 2 × L, at a net charge of −1", "what_changes": "the ligand L", "about": "These values are gathered from the members' own records, and the series may have further members that aren't given here. A pair of members is compared in the methods that have both. The methods disagree on it if two put it in opposite orders, each by more than any stated margin, and it's otherwise too close to tell if one is within that margin. Signs are counted likewise. A percentage is null where the mean size is within the margin. Agreement between methods doesn't show that they're right.", "quantities": [{"quantity": "log₁₀ K of binding, with 12 outer waters", "methods_and_checks": ["Single points in def2-TZVPD and SMD water, with any CCSD(T) in a local approximation (DLPNO) and near its basis limit, on B3LYP-D4's structures and vibrations of the lowest forms that a learned potential proposed, at 25 °C. Any CCSD(T) has ωB97M-V's outer waters. All methods share their arrangements, which scatter by about 6 kJ/mol a solute, so small differences between members may be chance. Against 553 binding constants that were measured, or follow from measured constants, ωB97M-V's values with 12 outer waters were 2.5 powers of ten off on average (50% of their mean size), with a mean error of +1.8. The other methods' average misses were: PBE0-D3(BJ) 3.3, r²SCAN-D4 2.9, CCSD(T) 2.5 (on 131). Between like-charged cases that differ only in the ion or the ligand, the 2741 changes were off by 67% of their measured mean size, and 92% of the 1754 of a power of ten or more had the right sign. Within one oxidation state, the 2708 changes were off by 67% of their measured mean size, and 92% of the 1736 of a power of ten or more had the right sign. The check of ωB97M-V, whose marks were 2 powers of ten, 50% and 85%, was missed."], "members": [{"member": "catecholate, as C₆H₄O₂²⁻", "note": "[Sc(C₆H₄O₂)(H₂O)₄]⁺ + C₆H₄O₂²⁻ ⇌ [Sc(C₆H₄O₂)₂(H₂O)₂]⁻ + 2 H₂O.", "ωB97M-V": 15.7, "PBE0-D3(BJ)": 14.8, "r²SCAN-D4": 13.8}, {"member": "malonate, as C₃H₂O₄²⁻", "note": "[Sc(C₃H₂O₄)(H₂O)₄]⁺ + C₃H₂O₄²⁻ ⇌ [Sc(C₃H₂O₄)₂(H₂O)₂]⁻ + 2 H₂O.", "ωB97M-V": 4.4, "PBE0-D3(BJ)": 5.3, "r²SCAN-D4": 4.4}, {"member": "oxalate, as C₂O₄²⁻", "note": "[Sc(C₂O₄)(H₂O)₅]⁺ + C₂O₄²⁻ ⇌ [Sc(C₂O₄)₂(H₂O)₃]⁻ + 2 H₂O.", "ωB97M-V": 7.3, "PBE0-D3(BJ)": 6.8, "r²SCAN-D4": 6.2, "CCSD(T)": 8.0}, {"member": "sulfate, as SO₄²⁻", "note": "[Sc(SO₄)(H₂O)₅]⁺ + SO₄²⁻ ⇌ [Sc(SO₄)₂(H₂O)₄]⁻ + H₂O.", "ωB97M-V": 3.4, "PBE0-D3(BJ)": 3.8, "r²SCAN-D4": 3.8}], "agreement": {"margin": 0.5, "all methods": {"on_each_member's_sign": {"agree": 4, "disagree": 0}, "on_each_pair's_order": {"agree": 6, "disagree": 0}}, "PBE0-D3(BJ) against ωB97M-V": {"on_each_member's_sign": {"agree": 4, "disagree": 0}, "on_each_pair's_order": {"agree": 6, "disagree": 0}, "mean_difference": -0.025, "mean_absolute_difference_as_percent_of_the_mean_size": 8.8, "mean_absolute_difference_in_changes_between_members_as_percent_of_their_mean_size": 15.8}, "r²SCAN-D4 against ωB97M-V": {"on_each_member's_sign": {"agree": 4, "disagree": 0}, "on_each_pair's_order": {"agree": 6, "disagree": 0}, "mean_difference": -0.65, "mean_absolute_difference_as_percent_of_the_mean_size": 11.0, "mean_absolute_difference_in_changes_between_members_as_percent_of_their_mean_size": 20.1}}}, {"quantity": "log₁₀ K of binding, with no outer waters", "methods_and_checks": ["Single points in def2-TZVPD and SMD water, with any CCSD(T) in a local approximation (DLPNO) and near its basis limit, on B3LYP-D4's structures and vibrations of the lowest forms that a learned potential proposed, at 25 °C. Each species' form was chosen by ωB97M-V, allowing for outer waters, and so needn't be its lowest without them, or in another method. Against 553 binding constants that were measured, or follow from measured constants, ωB97M-V's values with no outer waters were 9.3 powers of ten off on average (185% of their mean size), with a mean error of +9.3. The other methods' average misses were: PBE0-D3(BJ) 10.0, r²SCAN-D4 10.1, LC-ωPBE-D3(BJ) 10.4, CCSD(T) 9.1 (on 188). Between like-charged cases that differ only in the ion or the ligand, the 2741 changes were off by 121% of their measured mean size, and 93% of the 1754 of a power of ten or more had the right sign. Within one oxidation state, the 2708 changes were off by 120% of their measured mean size, and 93% of the 1736 of a power of ten or more had the right sign. The check of ωB97M-V, whose marks were 2 powers of ten, 50% and 85%, was missed."], "members": [{"member": "catecholate, as C₆H₄O₂²⁻", "note": "[Sc(C₆H₄O₂)(H₂O)₄]⁺ + C₆H₄O₂²⁻ ⇌ [Sc(C₆H₄O₂)₂(H₂O)₂]⁻ + 2 H₂O.", "ωB97M-V": 27.3, "PBE0-D3(BJ)": 26.9, "r²SCAN-D4": 26.9, "LC-ωPBE-D3(BJ)": 27.6}, {"member": "malonate, as C₃H₂O₄²⁻", "note": "[Sc(C₃H₂O₄)(H₂O)₄]⁺ + C₃H₂O₄²⁻ ⇌ [Sc(C₃H₂O₄)₂(H₂O)₂]⁻ + 2 H₂O.", "ωB97M-V": 17.0, "PBE0-D3(BJ)": 17.3, "r²SCAN-D4": 17.5, "LC-ωPBE-D3(BJ)": 17.2}, {"member": "oxalate, as C₂O₄²⁻", "note": "[Sc(C₂O₄)(H₂O)₅]⁺ + C₂O₄²⁻ ⇌ [Sc(C₂O₄)₂(H₂O)₃]⁻ + 2 H₂O.", "ωB97M-V": 16.6, "PBE0-D3(BJ)": 16.3, "r²SCAN-D4": 16.7, "LC-ωPBE-D3(BJ)": 16.6, "CCSD(T)": 17.3}, {"member": "sulfate, as SO₄²⁻", "note": "[Sc(SO₄)(H₂O)₅]⁺ + SO₄²⁻ ⇌ [Sc(SO₄)₂(H₂O)₄]⁻ + H₂O.", "ωB97M-V": 11.5, "PBE0-D3(BJ)": 12.6, "r²SCAN-D4": 13.2, "LC-ωPBE-D3(BJ)": 11.5}], "agreement": {"margin": 0.5, "all methods": {"on_each_member's_sign": {"agree": 4, "disagree": 0}, "on_each_pair's_order": {"agree": 5, "disagree": 0, "too_close_to_tell": 1}}, "PBE0-D3(BJ) against ωB97M-V": {"on_each_member's_sign": {"agree": 4, "disagree": 0}, "on_each_pair's_order": {"agree": 5, "disagree": 0, "too_close_to_tell": 1}, "mean_difference": 0.175, "mean_absolute_difference_as_percent_of_the_mean_size": 2.9, "mean_absolute_difference_in_changes_between_members_as_percent_of_their_mean_size": 10.7}, "r²SCAN-D4 against ωB97M-V": {"on_each_member's_sign": {"agree": 4, "disagree": 0}, "on_each_pair's_order": {"agree": 5, "disagree": 0, "too_close_to_tell": 1}, "mean_difference": 0.475, "mean_absolute_difference_as_percent_of_the_mean_size": 3.7, "mean_absolute_difference_in_changes_between_members_as_percent_of_their_mean_size": 14.0}, "LC-ωPBE-D3(BJ) against ωB97M-V": {"on_each_member's_sign": {"agree": 4, "disagree": 0}, "on_each_pair's_order": {"agree": 5, "disagree": 0, "too_close_to_tell": 1}, "mean_difference": 0.125, "mean_absolute_difference_as_percent_of_the_mean_size": 0.7, "mean_absolute_difference_in_changes_between_members_as_percent_of_their_mean_size": 2.3}}}, {"quantity": "the product's shortest bond from the centre to that ligand, in Å", "methods_and_checks": ["B3LYP-D4 in C-PCM water, with no outer waters. Each species' form was chosen by ωB97M-V, allowing for outer waters, and so needn't be its lowest without them, or in another method."], "members": [{"member": "catecholate, as C₆H₄O₂²⁻", "note": "In [Sc(C₆H₄O₂)₂(H₂O)₂]⁻.", "B3LYP-D4": 2.055}, {"member": "malonate, as C₃H₂O₄²⁻", "note": "In [Sc(C₃H₂O₄)₂(H₂O)₂]⁻.", "B3LYP-D4": 2.051}, {"member": "oxalate, as C₂O₄²⁻", "note": "In [Sc(C₂O₄)₂(H₂O)₃]⁻.", "B3LYP-D4": 2.099}, {"member": "sulfate, as SO₄²⁻", "note": "In [Sc(SO₄)₂(H₂O)₄]⁻.", "B3LYP-D4": 2.048}]}]}